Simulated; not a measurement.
{"formula": "CdZn3S4", "space_group": "P-43m", "property": "self-trapping of a carrier as a small polaron", "of": {"carrier": "hole"}, "method": {"name": "r²SCAN supercell at one k-point, searched from several distortions in PBEsol, with the carrier's self-interaction avoided by taking its energy from an orbital of the distorted, neutral cell and its forces from a run with a twentieth of it, and corrected for the cell's size", "program": "VASP 6.6.1, with our DFT code for the permittivities, and pydefect 0.10.1 for the correction", "known_error": "In 34 cases in oxides and halides, of which only three were free holes, it agreed with measurement on whether a carrier traps itself."}, "notes": ["The remaining notes are on the crystal's structure and ground state.", "The gap in r²SCAN is typically 20 to 30% too narrow, by our tests."], "caution": "Some of these results are doubtful; see the notes after them.", "structure": {"cell": {"a": 5.511}, "sites": [["Cd", "1a", 0, 0, 0], ["Zn", "3c", 0, 0.5, 0.5], ["S", "4e", 0.2625, 0.2625, 0.2625]], "relaxed_in": "r²SCAN", "starting_structure": "a calculated one from the Materials Project"}, "values": {"trapping_energy_eV": 0.0}, "ground_state": {"method": "r²SCAN", "program": "our DFT code", "energy_above_hull_meV_per_atom": 18, "magnetic_order": "none"}, "notes_on_the_results": {"notes": ["The supercell has 48 atoms, and its images lie 9.5 Å apart. In that cell, at one mean-value k-point, away from Γ, VASP relaxed three starting distortions with PBEsol, in which none bound the hole, and then the likeliest that hadn't stayed localised with r²SCAN. In r²SCAN, at that k-point, the undistorted cell's highest filled orbital is 76% on S, 17% on Zn and 7% on Cd, counting only what lies within spheres about the atoms.", "No self-trapped hole was found. Held on a pair of S that were 3.90 Å apart, it costs 0.6 eV more than a free one in PBEsol. From the likeliest other starting structure it spread too far to count as localised in both functionals, even when the forces that it exerts on the atoms were artificially increased. So the trapping energy is given as 0. A large polaron, wider than the cell, isn't ruled out.", "A starting distortion around a single atom was calculated for S, and for no other element. The valence-band top is mixed with Zn's 3d levels, which r²SCAN puts too high. That favours a free hole, so a hole that would trap itself may have been missed."]}, "run_times": {"this_property": ["Our DFT code, r²SCAN single point (8 atoms, 54 k-points): 9 s on 4 vCPUs (Intel Xeon).", "Our DFT code, r²SCAN DFPT Γ-point phonons, permittivity and Born charges with their ground state (8 atoms, 5×5×5 k-mesh, further k-points of its own for the field's response): 16 s on 16 vCPUs (AMD EPYC).", "pydefect, finite-size charge corrections, 2 runs: 2 to 4 s each on 4 vCPUs (AMD EPYC)."]}}